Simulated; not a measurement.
{"property": "binding energies and charge levels of a defect pair", "host": "θ-Al₂O₃", "formula": "Al2O3", "space_group": "C2/m", "defect": "F on a site of O next to Ga on a site of Al", "symbol": "F_O–Ga_Al", "method": "The defects' values and the gaps are calculated by DFT, and not measured. The main ones are the hybrid HSE06's, with PBE0's and r²SCAN's beside them where those were obtained. The program is the DFT code, a plane-wave PAW code, at 420 eV, with one mean-value k-point in each supercell. In every functional the cell is held at r²SCAN's lattice, and the host's sites and the distances between them are r²SCAN's. At each charge r²SCAN relaxed many starts in the small cell (sites, bonds made or broken, spins and random moves), and the best of those in the main cell. HSE06 then relaxed the best few at the charges that might be stable, with further starts where a carrier might settle on one atom. PBE0, whose gap is wider, relaxed HSE06's lowest states again. Charged cells have Kumagai and Oba's correction (Phys. Rev. B 89, 195205), by our own code, with the static permittivity. Band edges are the perfect crystal's in the same functional, a hybrid's from a coarse mesh plus r²SCAN's change to a fine one, and they aren't shifted to the measured gap. As a check of the size, r²SCAN's lowest structures were relaxed again in the large cell. There is no spin–orbit coupling, dispersion term or vibrational energy. Each run's spin is collinear and fixed. Open shells with no net spin were tried only on dangling bonds in a covalent crystal, or where some moments had turned over by themselves. Holes on separate anions were mostly tried only with parallel spins, so their net spin is undecided.", "known_error": "Against 60 measured levels of pairs, most of them in Si and none a deep one in an oxide, this method's HSE06 missed by 0.09 eV on average and by at most 0.42, so close levels or spins may be in the wrong order, and 14 of the 60 came out metastable or at or beyond a band's edge. Against 18 measured binding energies HSE06 missed by 0.21 eV on average and by at most 0.74, nearly always binding too strongly. Other functionals' values weren't checked against measurements. Levels in wide-gap oxides and nitrides are probably less sure, since they move with the share of exact exchange. The large cell moved about 95% of r²SCAN's levels and bindings by 0.09 eV or less, though it tends to move a layered host's further. Searching 61 defects again, with three times the random moves, found a lower state in HSE06 for 5 of them, by 0.2 to 0.5 eV, and at 7 of 183 stable charges.", "definitions": "The two parts are nearest neighbours of their kinds of site, and an interstitial lies beside its partner or on an atom beside it. A binding energy is the separate parts' energy less the pair's, so it's positive where they attract. At a fixed charge the parts share it in the cheapest way that their counted states allow, which may leave a hole (h⁺) or an electron (e⁻) to the crystal. At a given Fermi level each has its own stable charge, and electrons come and go at that level. A neutral defect is the lowest of its neutral state and its charged ones with their carriers given to the crystal, at the band's edge or self-trapped. Each charge has the lowest sites, shape and spin that were found for it, so a level may join states on unlike sites. Levels are thermodynamic. Stable charges, structures and unlabelled values are HSE06's. A level at or just beyond an edge is of a localised state, and may lie inside the real gap, above all where HSE06's is too narrow. Another functional's values are for the same charges, from its own valence band, and may lie outside its own gap. They're left out where no such state was obtained in it, or its lowest isn't counted. A state isn't counted if a carrier has over 30% of its weight spread on the far half of the atoms, so shallow, hydrogen-like levels are missing, and such a donor or acceptor shows as charged across the gap. Nor is one in which the host breaks down at an extreme charge, by joining its anions with more holes than the parts bring or by further atoms leaving their sites, though most that have a milder charge's shape do count, as do most pairs with v_O at +2. Such states weren't searched in full. A state's energy is its cell's less the perfect cell's, with its electrons exchanged at the valence band's top and no reservoir for its atoms. Its nearest atoms are in Å from its middle. An atom's moment is the spin in its share of the cell, which can be a neighbour's dangling bond's. A small v is a vacancy.", "notes_with_values_in_HSE06_unless_they_name_another_method": [], "band_gap_eV": {"HSE06": 6.57, "PBE0": 7.32, "r2SCAN": 5.55}, "binding_energies": {"at_fixed_charge": [{"reaction": "F_O(+1) + Ga_Al(0) → F_O–Ga_Al(+1)", "binding_eV": {"HSE06": -0.03, "PBE0": -0.03, "r2SCAN": -0.02, "r2SCAN_in_the_large_cell": -0.03}}, {"reaction": "F_O(-1) + Ga_Al(0) → F_O–Ga_Al(-1)", "binding_eV": {"HSE06": 1.75, "PBE0": 1.75, "r2SCAN": 1.87, "r2SCAN_in_the_large_cell": 1.88}}], "by_fermi_level_in_HSE06": [{"fermi_level": "the valence band's top", "reaction": "F_O(+1) + Ga_Al(0) → F_O–Ga_Al(+1)", "binding_eV": {"HSE06": -0.03}}, {"fermi_level": "mid-gap", "reaction": "F_O(+1) + Ga_Al(0) → F_O–Ga_Al(+1)", "binding_eV": {"HSE06": -0.03}}, {"fermi_level": "the conduction band's bottom", "reaction": "F_O(-1) + Ga_Al(0) → F_O–Ga_Al(-1)", "binding_eV": {"HSE06": 1.75}}], "between_neutral_defects_in_HSE06": {"binding_eV": {"HSE06": 0.88}, "with_their_carriers_in_the_crystal": []}, "further_apart_in_r2SCAN": {"charge": 1, "about": "Some pairings beyond nearest neighbours, on the nearest pair's kinds of site, each relaxed once at its spin, with no search. A negative energy means that it's bound more strongly.", "pairings": [{"sites_apart_Å": 3.14, "energy_above_the_nearest_pair_eV": {"r2SCAN": -0.02}}, {"sites_apart_Å": 3.21, "energy_above_the_nearest_pair_eV": {"r2SCAN": -0.03}}, {"sites_apart_Å": 3.4, "energy_above_the_nearest_pair_eV": {"r2SCAN": -0.03}}, {"sites_apart_Å": 4.14, "energy_above_the_nearest_pair_eV": {"r2SCAN": -0.06}}, {"sites_apart_Å": 4.28, "energy_above_the_nearest_pair_eV": {"r2SCAN": -0.05}}]}}, "stable_charges_in_HSE06": [1, -1], "charge_transition_levels": [{"transition": "(+1/-1)", "above_valence_band_eV": {"HSE06": 5.19, "PBE0": 5.58, "r2SCAN": 4.35, "r2SCAN_in_the_large_cell": 4.34}, "below_conduction_band_in_HSE06_eV": 1.38}], "levels_of_metastable_charges_between": [{"transition": "(+1/0)", "above_valence_band_eV": {"HSE06": 5.42, "r2SCAN": 4.53}, "below_conduction_band_in_HSE06_eV": 1.15}, {"transition": "(0/-1)", "above_valence_band_eV": {"HSE06": 4.96, "r2SCAN": 4.16}, "below_conduction_band_in_HSE06_eV": 1.61}], "parts_alone": {"F_O": {"stable_charges_in_HSE06": [1, -1], "charge_transition_levels": [{"transition": "(+1/-1)", "above_valence_band_eV": {"HSE06": 6.08, "PBE0": 6.48, "r2SCAN": 5.29, "r2SCAN_in_the_large_cell": 5.29}, "below_conduction_band_in_HSE06_eV": 0.48}], "levels_of_metastable_charges_between": [{"transition": "(+1/0)", "above_valence_band_eV": {"HSE06": 6.33, "PBE0": 6.73, "r2SCAN": 5.46, "r2SCAN_in_the_large_cell": 5.45}, "below_conduction_band_in_HSE06_eV": 0.24}, {"transition": "(0/-1)", "above_valence_band_eV": {"HSE06": 5.83, "PBE0": 6.23, "r2SCAN": 5.13, "r2SCAN_in_the_large_cell": 5.13}, "below_conduction_band_in_HSE06_eV": 0.73}]}, "Ga_Al": {"stable_charges_in_HSE06": [0], "charge_transition_levels": [], "levels_at_or_just_beyond_an_edge_in_HSE06": [{"transition": "(0/-1)", "above_valence_band_eV": {"HSE06": 6.81, "PBE0": 7.21, "r2SCAN": 5.92, "r2SCAN_in_the_large_cell": 5.9}, "below_conduction_band_in_HSE06_eV": -0.24, "below_conduction_band_in_PBE0_eV": 0.11}]}}, "states": [{"method": "HSE06", "charge": 1, "stable_for_fermi_levels_eV": [0.0, 5.19], "net_spin_μB": 0, "structure": "One F lies on a 3-fold site of O, with 1 Ga at 1.96 Å, 2 Al at 2.04 Å and 1 O at 2.52 Å. One Ga lies on a 4-fold site of Al, with 3 O at 1.78 to 1.80 Å and 1 F at 1.96 Å. Those two atoms are 1.96 Å apart.", "energy_eV": {"HSE06": -3486.426}, "of_which_Kumagai_Oba_correction_eV": 0.234, "nearest_atoms": ["F -0.24 0.00 -0.95", "Ga 0.24 0.00 0.95", "O 1.15 1.53 1.00", "O 1.15 -1.53 1.00", "O -1.18 0.00 2.06", "Al 0.11 1.55 -2.22", "Al 0.11 -1.56 -2.22", "O 0.24 0.00 -3.42"], "next_state_found": {"method": "HSE06", "higher_by_eV": {"HSE06": 0.11}, "net_spin_μB": 0, "structure": "One F lies on a 3-fold site of O, with 2 Al at 1.79 to 2.07 Å and 1 Ga at 2.22 Å. One Ga lies on a 6-fold site of Al, with 5 O at 1.89 to 2.01 Å and 1 F at 2.22 Å. Those two atoms are 2.22 Å apart."}}, {"method": "HSE06", "charge": 0, "stable_for_fermi_levels_eV": null, "net_spin_μB": 1, "structure": "One F lies 0.34 Å from a 3-fold site of O, with 2 Al at 1.84 to 1.85 Å, 1 Ga at 2.21 Å and 1 O at 2.32 Å. One Ga lies on a 4-fold site of Al, with 3 O at 1.87 to 1.89 Å and 1 F at 2.21 Å. Those two atoms are 2.21 Å apart. Its largest moments, in μB, are 0.45 on Ga, 0.13 on F and 0.10 on O.", "energy_eV": {"HSE06": -3481.008}, "of_which_Kumagai_Oba_correction_eV": 0}, {"method": "HSE06", "charge": -1, "stable_for_fermi_levels_eV": [5.19, 6.57], "net_spin_μB": 0, "structure": "One F lies between the sites, with 2 Al at 1.84 Å and 5 O at 2.29 to 2.37 Å. One Ga lies 0.39 Å from a 4-fold site of Al, with 3 O at 1.91 to 2.13 Å. A 3-fold site of O is empty, 1.57 Å from the F and 1.40 Å from the Ga. Those two atoms are 2.50 Å apart.", "energy_eV": {"HSE06": -3476.045}, "of_which_Kumagai_Oba_correction_eV": 0.143, "nearest_atoms": ["F -1.19 0.00 -0.55", "Ga 0.83 0.00 0.93", "Al -2.38 1.37 -0.87", "Al -2.38 -1.37 -0.87", "O 1.76 1.51 1.65", "O 1.76 -1.51 1.65", "Al 0.71 -1.54 -1.59", "Al 0.71 1.54 -1.59", "O -0.55 0.00 2.56", "O -1.13 -1.55 -2.24", "O -1.13 1.55 -2.24", "O -2.19 1.53 0.88", "O -2.18 -1.53 0.88", "O -3.46 0.00 -1.23", "O 0.84 0.00 -2.82"], "next_state_found": {"method": "HSE06", "higher_by_eV": {"HSE06": 0.03}, "net_spin_μB": 0, "structure": "One F lies 0.74 Å from a 3-fold site of O, with 2 Al at 1.71 to 1.81 Å. One Ga lies 0.34 Å from a 4-fold site of Al, with 3 O at 1.89 to 2.00 Å, 1 F at 2.41 Å and 1 Al at 2.45 Å. Those two atoms are 2.41 Å apart."}}, {"method": "HSE06", "charge": -2, "stable_for_fermi_levels_eV": null, "net_spin_μB": 1, "structure": "One F lies between the sites, with 2 Al at 1.81 to 1.82 Å and 5 O at 2.30 to 2.33 Å. One Ga lies 0.53 Å from a 4-fold site of Al, with 3 O at 2.01 to 2.23 Å and 1 F at 2.42 Å. A 3-fold site of O is empty, 1.63 Å from the F and 1.26 Å from the Ga. Those two atoms are 2.42 Å apart. Its largest moments, in μB, are 0.25 on Ga and 0.21 on Al.", "energy_eV": {"HSE06": -3469.006}, "of_which_Kumagai_Oba_correction_eV": 0.663}, {"method": "HSE06", "charge": -3, "stable_for_fermi_levels_eV": null, "net_spin_μB": 0, "structure": "One F lies 0.82 Å from a 3-fold site of O, with 2 Al at 1.79 to 1.91 Å and 1 O at 2.33 Å. One Ga lies between the sites, with 1 O at 1.92 Å, 3 Al at 2.37 to 2.48 Å and 1 F at 2.38 Å. A 6-fold site of Al is empty, 2.65 Å from the F and 1.26 Å from the Ga. Those two atoms are 2.38 Å apart. Of the host's other atoms, these have drawn together: O–Al from 3.28 to 2.05 Å.", "energy_eV": {"HSE06": -3461.982}, "of_which_Kumagai_Oba_correction_eV": 1.51}], "search": {"charges_tried": [-3, -2, -1, 0, 1], "r2SCAN_relaxations_in_the_small_cell": 279, "r2SCAN_relaxations_in_the_main_cell": 34, "HSE06_relaxations": 16}, "host_crystal": {"lattice": "relaxed in r²SCAN", "primitive_cell_Å": ["0.0000 2.9092 0.0000", "-1.3529 0.0000 5.4543", "5.9033 -1.4546 -0.0127"], "atoms_Å": ["Al 0.6674 0.0000 1.6106", "Al 3.8830 1.4546 3.8310", "Al 3.7904 0.0000 0.9883", "Al 0.7599 1.4546 4.4533", "O 1.0732 0.0000 3.3170", "O 3.4771 1.4546 2.1246", "O 1.9574 0.0000 0.3608", "O 2.5929 1.4546 5.0808", "O 4.8216 0.0000 4.1177", "O -0.2713 1.4546 1.3239"], "static_permittivity_in_r2SCAN_xx_yy_zz": [8.1, 8.5, 8.4], "supercells": {"small": {"atoms": 100, "nearest_image_Å": 10.2}, "main": {"atoms": 190, "nearest_image_Å": 12.9, "matrix": [[4, -1, 0], [1, -1, -2], [3, 2, 1]], "k_point": [0.188, 0.353, 0.25]}, "large": {"atoms": 380, "nearest_image_Å": 16.2}}}, "run_times": ["search of many r²SCAN relaxations, four at a time, in the small cell, 8 runs (100 atoms): 735 to 1,322 s each on 16 vCPUs (AMD EPYC).", "r²SCAN relaxation, in the main cell, 40 runs: 33 to 242 s each on 8 vCPUs (AMD EPYC, Intel Xeon).", "HSE06 band edges, in the primitive cell (10 atoms): 11 s on 32 vCPUs (AMD EPYC).", "r²SCAN band edges, in the primitive cell, 2 runs (10 atoms): 6 to 38 s each on 32 vCPUs (AMD EPYC).", "HSE06 relaxation, in the main cell, 17 runs: 5 to 16 s each on one H100.", "r²SCAN relaxation, in the large cell, 3 runs: 4 to 6 s each on one H100.", "PBE0 relaxation, in the main cell, 3 runs: 5 to 6 s each on one H100.", "PBE0 band edges, in the primitive cell (10 atoms): 12 s on 32 vCPUs (AMD EPYC)."]}